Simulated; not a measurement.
{"material": "amorphous Ga₀.₆P₀.₄O₁.₉ on GaN", "family": "amorphous insulators on GaN and silicon carbide", "design": {"channel": "GaN", "host": "Ga", "guest": "P", "share": 0.4, "nitrogen": 0}, "what": "one periodic stack of amorphous Ga₀.₆P₀.₄O₁.₉ and GaN(0001), with two interfaces", "formula": "Ga145H18N120O89P17", "method": "Quenched from the melt with the learned potential PET-MAD, and partly relaxed in r²SCAN with the channel's inner planes held. The barriers use this stack's line-up, HSE06 edges for the channel, and dielectric-dependent PBE0 edges for the vibrating glass. The channel is two mirrored halves, whose backs are capped with hydrogen and face each other across a gap.", "check_against_measurements": {"summary": "Barriers for holes were compared with 18 photoemission values from three groups, mostly of simple oxides on GaN. A change of insulator within one group's values was 0.63 eV off, against 1.03 eV for predicting no change, but among the metal oxides alone it was hardly better than predicting no change. Barriers for electrons failed the same check (1.6 eV off, no better than no change), and oxynitrides, the interface's own dipole and the other properties are unchecked.", "properties": {"barrier for holes": {"bar": "missed, with an error in a change of 0.63 eV, where 0.5 was allowed and predicting no change gives 1.03", "least_change_taken_as_resolved": "0.65 eV"}}, "failed": {"barrier for electrons": "an error in a change of 1.63 eV, against a bar of 0.50 and 1.60 for predicting no change"}}, "known_limit": "Against 12 measured cases on GaN and SiC, ten of this method's conduction edges were within about 0.8 eV, as often high as low. MgO's was about 3 eV too low, and that of an oxide of Al and Ti 1.5 eV too high. So a change in the barrier for electrons between insulators was no better than predicting none.", "caveats": ["By our own rule, a cell is partly crystallised if its cations' strongest Bragg peak is over half a perfect crystal's. Glassy ones have 0.15 to 0.4 of it, and some lie between.", "The hybrid's gaps of these glasses can miss those of real films by about 2 eV either way. Silica's is 9.9 eV against a measured 8.9 (Afanas'ev and Stesmans, 2000), and MgO's barriers on GaN are 2.3 eV for holes and 0.1 for electrons, against a measured 1.2 and 2.8 (Supardan and colleagues, 2019)."], "against_photoemission": "This very pair wasn't compared. In the check's Ga₂O₃ on GaN, the insulator's conduction edge over the channel's valence edge is 0.38 eV below one group's measured value, and the barrier for holes is within 0.1 eV of one group's measured value. This design may miss by another amount.", "quench_ps": 14.1, "partly_crystallised": false, "strongest_bragg_peak_of_the_cations": 0.221, "barriers_ev": {"electrons": 1.424, "holes": 2.653}, "r2scan_gap_at_one_k_point_ev": 2.274, "largest_force_left_ev_angstrom": 0.078, "structure_from_learned_potential": {"lattice_angstrom": [[9.567, 5.524, 0.0], [-9.567, 5.524, 0.0], [0.0, 0.0, 46.989]], "sites_fractional": [["Ga", 0.0021, 0.4995, 0.598], ["Ga", 0.1683, 0.8325, 0.5974], ["Ga", 0.9963, 0.9941, 0.5963], ["Ga", 0.1611, 0.3242, 0.5966], ["Ga", 0.3367, 0.659, 0.6007], ["Ga", 0.3294, 0.1625, 0.596], ["Ga", 0.5034, 0.4963, 0.5997], ["Ga", 0.6528, 0.8204, 0.5946], ["Ga", 0.4952, 0.0005, 0.5984], ["Ga", 0.6651, 0.3318, 0.5946], ["Ga", 0.8347, 0.6635, 0.5943], ["Ga", 0.8293, 0.1618, 0.5956], ["N", 0.1694, 0.6641, 0.5845], ["N", 0.3335, 0.9988, 0.5826], ["N", 0.1603, 0.1599, 0.5823], ["N", 0.3336, 0.4913, 0.5852], ["N", 0.4911, 0.8338, 0.5832], ["N", 0.4992, 0.3322, 0.5827], ["N", 0.6666, 0.6597, 0.5826], ["N", 0.8248, 0.9913, 0.5835], ["N", 0.6649, 0.1633, 0.5836], ["N", 0.836, 0.4967, 0.5829], ["N", 0.9999, 0.8315, 0.583], ["N", 0.9962, 0.3304, 0.5835], ["Ga", 0.1678, 0.6667, 0.5429], ["Ga", 0.3337, 0.9999, 0.5419], ["Ga", 0.1663, 0.166, 0.5415], ["Ga", 0.3341, 0.4993, 0.543], ["Ga", 0.4972, 0.8334, 0.5421], ["Ga", 0.4994, 0.3338, 0.5418], ["Ga", 0.666, 0.6647, 0.5414], ["Ga", 0.8324, 0.9987, 0.5417], ["Ga", 0.6657, 0.1654, 0.5418], ["Ga", 0.8345, 0.4994, 0.5415], ["Ga", 0.001, 0.8338, 0.5417], ["Ga", 0.9998, 0.3338, 0.5419], ["N", 0.0, 0.5, 0.5282], ["N", 0.1667, 0.8333, 0.5282], ["N", 0.0, 0.0, 0.5282], ["N", 0.1667, 0.3333, 0.5282], ["N", 0.3333, 0.6667, 0.5282], ["N", 0.3333, 0.1667, 0.5282], ["N", 0.5, 0.5, 0.5282], ["N", 0.6667, 0.8333, 0.5282], ["N", 0.5, 0.0, 0.5282], ["N", 0.6667, 0.3333, 0.5282], ["N", 0.8333, 0.6667, 0.5282], ["N", 0.8333, 0.1667, 0.5282], ["Ga", 0.0, 0.5, 0.4866], ["Ga", 0.1667, 0.8333, 0.4866], ["Ga", 0.0, 0.0, 0.4866], ["Ga", 0.1667, 0.3333, 0.4866], ["Ga", 0.3333, 0.6667, 0.4866], ["Ga", 0.3333, 0.1667, 0.4866], ["Ga", 0.5, 0.5, 0.4866], ["Ga", 0.6667, 0.8333, 0.4866], ["Ga", 0.5, 0.0, 0.4866], ["Ga", 0.6667, 0.3333, 0.4866], ["Ga", 0.8333, 0.6667, 0.4866], ["Ga", 0.8333, 0.1667, 0.4866], ["N", 0.1667, 0.6667, 0.4729], ["N", 0.3333, 1.0, 0.4729], ["N", 0.1667, 0.1667, 0.4729], ["N", 0.3333, 0.5, 0.4729], ["N", 0.5, 0.8333, 0.4729], ["N", 0.5, 0.3333, 0.4729], ["N", 0.6667, 0.6667, 0.4729], ["N", 0.8333, 1.0, 0.4729], ["N", 0.6667, 0.1667, 0.4729], ["N", 0.8333, 0.5, 0.4729], ["N", 0.0, 0.8333, 0.4729], ["N", 1.0, 0.3333, 0.4729], ["Ga", 0.1667, 0.6667, 0.4313], ["Ga", 0.3333, 1.0, 0.4313], ["Ga", 0.1667, 0.1667, 0.4313], ["Ga", 0.3333, 0.5, 0.4313], ["Ga", 0.5, 0.8333, 0.4313], ["Ga", 0.5, 0.3333, 0.4313], ["Ga", 0.6667, 0.6667, 0.4313], ["Ga", 0.8333, 1.0, 0.4313], ["Ga", 0.6667, 0.1667, 0.4313], ["Ga", 0.8333, 0.5, 0.4313], ["Ga", 0.0, 0.8333, 0.4313], ["Ga", 1.0, 0.3333, 0.4313], ["N", 0.0, 0.5, 0.4177], ["N", 0.1667, 0.8333, 0.4177], ["N", 0.0, 0.0, 0.4177], ["N", 0.1667, 0.3333, 0.4177], ["N", 0.3333, 0.6667, 0.4177], ["N", 0.3333, 0.1667, 0.4177], ["N", 0.5, 0.5, 0.4177], ["N", 0.6667, 0.8333, 0.4177], ["N", 0.5, 0.0, 0.4177], ["N", 0.6667, 0.3333, 0.4177], ["N", 0.8333, 0.6667, 0.4177], ["N", 0.8333, 0.1667, 0.4177], ["Ga", 0.0, 0.5, 0.376], ["Ga", 0.1667, 0.8333, 0.376], ["Ga", 0.0, 0.0, 0.376], ["Ga", 0.1667, 0.3333, 0.376], ["Ga", 0.3333, 0.6667, 0.376], ["Ga", 0.3333, 0.1667, 0.376], ["Ga", 0.5, 0.5, 0.376], ["Ga", 0.6667, 0.8333, 0.376], ["Ga", 0.5, 0.0, 0.376], ["Ga", 0.6667, 0.3333, 0.376], ["Ga", 0.8333, 0.6667, 0.376], ["Ga", 0.8333, 0.1667, 0.376], ["N", 0.1667, 0.6667, 0.3624], ["N", 0.3333, 1.0, 0.3624], ["N", 0.1667, 0.1667, 0.3624], ["N", 0.3333, 0.5, 0.3624], ["N", 0.5, 0.8333, 0.3624], ["N", 0.5, 0.3333, 0.3624], ["N", 0.6667, 0.6667, 0.3624], ["N", 0.8333, 1.0, 0.3624], ["N", 0.6667, 0.1667, 0.3624], ["N", 0.8333, 0.5, 0.3624], ["N", 0.0, 0.8333, 0.3624], ["N", 1.0, 0.3333, 0.3624], ["H", 0.3333, 1.0, 0.3407], ["H", 0.1667, 0.1667, 0.3407], ["H", 0.3333, 0.5, 0.3407], ["H", 0.5, 0.8333, 0.3407], ["H", 0.6667, 0.6667, 0.3407], ["H", 0.6667, 0.1667, 0.3407], ["H", 0.8333, 0.5, 0.3407], ["H", 0.0, 0.8333, 0.3407], ["H", 1.0, 0.3333, 0.3407], ["Ga", 0.0082, 0.5086, 0.9976], ["Ga", 0.1681, 0.8353, 0.0029], ["Ga", 0.0042, 0.9985, 0.9995], ["Ga", 0.1704, 0.3406, 0.9984], ["Ga", 0.3324, 0.6687, 0.999], ["Ga", 0.3343, 0.1672, 0.0012], ["Ga", 0.4996, 0.5008, 0.0027], ["Ga", 0.667, 0.8282, 0.9997], ["Ga", 0.5021, 0.001, 0.0017], ["Ga", 0.6658, 0.331, 0.0013], ["Ga", 0.8298, 0.665, 0.9994], ["Ga", 0.8376, 0.1654, 0.9984], ["N", 0.1685, 0.6684, 0.015], ["N", 0.335, 0.0028, 0.0149], ["N", 0.1688, 0.1704, 0.0127], ["N", 0.3354, 0.5057, 0.0143], ["N", 0.5025, 0.834, 0.0128], ["N", 0.4988, 0.3323, 0.0146], ["N", 0.668, 0.6659, 0.0155], ["N", 0.8352, 0.9961, 0.0128], ["N", 0.6717, 0.1667, 0.0139], ["N", 0.8354, 0.4996, 0.0117], ["N", 0.9975, 0.8303, 0.0137], ["N", 0.0015, 0.3381, 0.0122], ["Ga", 0.1668, 0.6659, 0.0556], ["Ga", 0.3338, 0.0006, 0.056], ["Ga", 0.1669, 0.1678, 0.0548], ["Ga", 0.3331, 0.501, 0.0552], ["Ga", 0.5002, 0.8326, 0.0548], ["Ga", 0.4998, 0.3331, 0.0558], ["Ga", 0.6674, 0.6671, 0.0559], ["Ga", 0.8333, 0.9993, 0.0545], ["Ga", 0.6683, 0.1667, 0.0552], ["Ga", 0.8347, 0.5005, 0.0543], ["Ga", 0.9989, 0.8328, 0.0552], ["Ga", 0.0002, 0.3344, 0.054], ["N", 0.0, 0.5, 0.0689], ["N", 0.1667, 0.8333, 0.0689], ["N", 0.0, 0.0, 0.0689], ["N", 0.1667, 0.3333, 0.0689], ["N", 0.3333, 0.6667, 0.0689], ["N", 0.3333, 0.1667, 0.0689], ["N", 0.5, 0.5, 0.0689], ["N", 0.6667, 0.8333, 0.0689], ["N", 0.5, 0.0, 0.0689], ["N", 0.6667, 0.3333, 0.0689], ["N", 0.8333, 0.6667, 0.0689], ["N", 0.8333, 0.1667, 0.0689], ["Ga", 0.0, 0.5, 0.1105], ["Ga", 0.1667, 0.8333, 0.1105], ["Ga", 0.0, 0.0, 0.1105], ["Ga", 0.1667, 0.3333, 0.1105], ["Ga", 0.3333, 0.6667, 0.1105], ["Ga", 0.3333, 0.1667, 0.1105], ["Ga", 0.5, 0.5, 0.1105], ["Ga", 0.6667, 0.8333, 0.1105], ["Ga", 0.5, 0.0, 0.1105], ["Ga", 0.6667, 0.3333, 0.1105], ["Ga", 0.8333, 0.6667, 0.1105], ["Ga", 0.8333, 0.1667, 0.1105], ["N", 0.1667, 0.6667, 0.1242], ["N", 0.3333, 1.0, 0.1242], ["N", 0.1667, 0.1667, 0.1242], ["N", 0.3333, 0.5, 0.1242], ["N", 0.5, 0.8333, 0.1242], ["N", 0.5, 0.3333, 0.1242], ["N", 0.6667, 0.6667, 0.1242], ["N", 0.8333, 1.0, 0.1242], ["N", 0.6667, 0.1667, 0.1242], ["N", 0.8333, 0.5, 0.1242], ["N", 0.0, 0.8333, 0.1242], ["N", 1.0, 0.3333, 0.1242], ["Ga", 0.1667, 0.6667, 0.1658], ["Ga", 0.3333, 1.0, 0.1658], ["Ga", 0.1667, 0.1667, 0.1658], ["Ga", 0.3333, 0.5, 0.1658], ["Ga", 0.5, 0.8333, 0.1658], ["Ga", 0.5, 0.3333, 0.1658], ["Ga", 0.6667, 0.6667, 0.1658], ["Ga", 0.8333, 1.0, 0.1658], ["Ga", 0.6667, 0.1667, 0.1658], ["Ga", 0.8333, 0.5, 0.1658], ["Ga", 0.0, 0.8333, 0.1658], ["Ga", 1.0, 0.3333, 0.1658], ["N", 0.0, 0.5, 0.1794], ["N", 0.1667, 0.8333, 0.1794], ["N", 0.0, 0.0, 0.1794], ["N", 0.1667, 0.3333, 0.1794], ["N", 0.3333, 0.6667, 0.1794], ["N", 0.3333, 0.1667, 0.1794], ["N", 0.5, 0.5, 0.1794], ["N", 0.6667, 0.8333, 0.1794], ["N", 0.5, 0.0, 0.1794], ["N", 0.6667, 0.3333, 0.1794], ["N", 0.8333, 0.6667, 0.1794], ["N", 0.8333, 0.1667, 0.1794], ["Ga", 0.0, 0.5, 0.2211], ["Ga", 0.1667, 0.8333, 0.2211], ["Ga", 0.0, 0.0, 0.2211], ["Ga", 0.1667, 0.3333, 0.2211], ["Ga", 0.3333, 0.6667, 0.2211], ["Ga", 0.3333, 0.1667, 0.2211], ["Ga", 0.5, 0.5, 0.2211], ["Ga", 0.6667, 0.8333, 0.2211], ["Ga", 0.5, 0.0, 0.2211], ["Ga", 0.6667, 0.3333, 0.2211], ["Ga", 0.8333, 0.6667, 0.2211], ["Ga", 0.8333, 0.1667, 0.2211], ["N", 0.1667, 0.6667, 0.2347], ["N", 0.3333, 1.0, 0.2347], ["N", 0.1667, 0.1667, 0.2347], ["N", 0.3333, 0.5, 0.2347], ["N", 0.5, 0.8333, 0.2347], ["N", 0.5, 0.3333, 0.2347], ["N", 0.6667, 0.6667, 0.2347], ["N", 0.8333, 1.0, 0.2347], ["N", 0.6667, 0.1667, 0.2347], ["N", 0.8333, 0.5, 0.2347], ["N", 0.0, 0.8333, 0.2347], ["N", 1.0, 0.3333, 0.2347], ["H", 0.3333, 1.0, 0.2564], ["H", 0.1667, 0.1667, 0.2564], ["H", 0.3333, 0.5, 0.2564], ["H", 0.5, 0.8333, 0.2564], ["H", 0.6667, 0.6667, 0.2564], ["H", 0.6667, 0.1667, 0.2564], ["H", 0.8333, 0.5, 0.2564], ["H", 0.0, 0.8333, 0.2564], ["H", 1.0, 0.3333, 0.2564], ["O", 0.4052, 0.6337, 0.7427], ["O", 0.8402, 0.1459, 0.8447], ["Ga", 0.202, 0.3689, 0.9256], ["P", 0.378, 0.3455, 0.8776], ["O", 0.3083, 0.3561, 0.7626], ["O", 0.6723, 0.9039, 0.6749], ["Ga", 0.9834, 0.2958, 0.7015], ["O", 0.144, 0.4724, 0.9053], ["O", 0.0998, 0.0827, 0.7718], ["O", 0.5325, 0.4343, 0.8109], ["O", 0.0303, 0.0042, 0.9605], ["O", 0.5395, 0.0384, 0.697], ["Ga", 0.7667, 0.8757, 0.7058], ["P", 0.168, 0.0309, 0.7946], ["O", 0.2201, 0.0168, 0.8997], ["O", 0.4442, 0.8467, 0.7784], ["O", 0.3507, 0.1511, 0.9582], ["O", 0.2462, 0.2441, 0.8622], ["P", 0.1395, 0.5409, 0.6566], ["O", 0.1748, 0.6401, 0.8027], ["P", 0.1824, 0.7156, 0.95], ["P", 0.0057, 0.4932, 0.7505], ["O", 0.4948, 0.311, 0.7493], ["O", 0.7377, 0.5593, 0.857], ["P", 0.6461, 0.6412, 0.9507], ["O", 0.7906, 0.6774, 0.7976], ["Ga", 0.3224, 0.662, 0.7772], ["O", 0.1797, 0.6673, 0.6755], ["O", 0.4918, 0.3056, 0.8742], ["O", 0.5186, 0.1615, 0.9192], ["P", 0.8241, 0.6521, 0.6648], ["O", 0.4361, 0.6346, 0.6885], ["Ga", 0.2459, 0.8412, 0.8828], ["P", 0.7399, 0.7823, 0.8007], ["O", 0.1959, 0.7465, 0.9184], ["O", 0.667, 0.3314, 0.6339], ["O", 0.7455, 0.7308, 0.6714], ["O", 0.6575, 0.3109, 0.8001], ["O", 0.6901, 0.9861, 0.7306], ["Ga", 0.6482, 0.6209, 0.8808], ["O", 0.8526, 0.9199, 0.8146], ["O", 0.9576, 0.9966, 0.6357], ["P", 0.1095, 0.5312, 0.8793], ["O", 0.957, 0.4358, 0.7212], ["O", 0.9783, 0.5442, 0.884], ["O", 0.5357, 0.7134, 0.6249], ["O", 0.6372, 0.6994, 0.7213], ["Ga", 0.6208, 0.9203, 0.7683], ["P", 0.4797, 0.6128, 0.7182], ["O", 0.6495, 0.1814, 0.7425], ["O", 0.845, 0.1494, 0.9605], ["O", 0.3278, 0.1786, 0.6334], ["O", 0.1764, 0.8415, 0.9637], ["O", 0.2596, 0.5688, 0.636], ["O", 0.7852, 0.652, 0.9606], ["O", 0.112, 0.4201, 0.6766], ["O", 0.3115, 0.7102, 0.9613], ["O", 0.5058, 0.027, 0.6386], ["Ga", 0.9372, 0.6648, 0.8632], ["O", 0.8261, 0.9286, 0.917], ["O", 0.437, 0.4504, 0.7163], ["O", 0.8259, 0.1335, 0.6376], ["O", 0.6231, 0.6171, 0.9189], ["P", 0.6618, 0.1018, 0.7173], ["O", 0.1168, 0.8773, 0.7888], ["O", 0.5051, 0.268, 0.6755], ["O", 0.8623, 0.1968, 0.8988], ["O", 0.3139, 0.5242, 0.8053], ["P", 0.9687, 0.1321, 0.6471], ["P", 0.8489, 0.8782, 0.8885], ["O", 0.1866, 0.8697, 0.6344], ["O", 0.9345, 0.9201, 0.7187], ["O", 0.7841, 0.1911, 0.6963], ["Ga", 0.1779, 0.067, 0.9338], ["O", 0.0173, 0.6337, 0.7566], ["O", 0.1008, 0.1779, 0.9207], ["O", 0.6871, 0.2241, 0.8669], ["O", 0.5389, 0.469, 0.6395], ["O", 0.2312, 0.6684, 0.8682], ["O", 0.0704, 0.4183, 0.855], ["O", 0.8507, 0.6559, 0.6333], ["O", 0.6062, 0.7211, 0.8192], ["O", 0.7066, 0.8067, 0.8727], ["O", 0.4097, 0.9744, 0.8677], ["O", 0.9541, 0.7092, 0.6824], ["O", 0.15, 0.4983, 0.7566], ["Ga", 0.7393, 0.2406, 0.7772], ["O", 0.9612, 0.9988, 0.871], ["Ga", 0.1371, 0.0262, 0.8638], ["P", 0.5947, 0.3819, 0.6547], ["O", 0.2031, 0.3985, 0.9624], ["Ga", 0.142, 0.8103, 0.6709], ["Ga", 0.1331, 0.4708, 0.8193], ["O", 0.5202, 0.5113, 0.964], ["Ga", 0.0423, 0.692, 0.7956], ["O", 0.7519, 0.0871, 0.7876], ["Ga", 0.7295, 0.5033, 0.8185], ["Ga", 0.4831, 0.2814, 0.7883], ["Ga", 0.3626, 0.0821, 0.6593], ["Ga", 0.4974, 0.1449, 0.8811], ["O", 0.3604, 0.3759, 0.9084], ["O", 0.0886, 0.2586, 0.6331], ["O", 0.7212, 0.4954, 0.6743], ["O", 0.0077, 0.5013, 0.638], ["P", 0.4994, 0.159, 0.9505], ["O", 0.4927, 0.0286, 0.963], ["O", 0.0299, 0.2238, 0.7339], ["O", 0.1278, 0.0597, 0.8236], ["O", 0.1064, 0.8351, 0.8581], ["O", 0.615, 0.2945, 0.9633], ["O", 0.6446, 0.7743, 0.9612], ["P", 0.3728, 0.3214, 0.737], ["Ga", 0.5726, 0.7183, 0.6613], ["Ga", 0.9291, 0.0818, 0.9393], ["O", 0.2566, 0.973, 0.6877], ["O", 0.8848, 0.76, 0.8928], ["Ga", 0.4634, 0.5414, 0.8238], ["O", 0.9246, 0.5789, 0.8239], ["O", 0.9753, 0.1383, 0.6793], ["Ga", 0.075, 0.0785, 0.7303], ["O", 0.05, 0.2821, 0.8022], ["O", 0.9122, 0.3904, 0.774], ["O", 0.3292, 0.1109, 0.7918], ["O", 0.7072, 0.8173, 0.7713], ["O", 0.0479, 0.5793, 0.9596], ["Ga", 0.1267, 0.3165, 0.766], ["P", 0.8022, 0.1921, 0.8711], ["Ga", 0.8991, 0.103, 0.8109], ["O", 0.4534, 0.5024, 0.8635], ["O", 0.2644, 0.1938, 0.7209], ["Ga", 0.6464, 0.0482, 0.6623]]}, "structure_after_r2scan": {"lattice_angstrom": [[9.567, 5.524, 0.0], [-9.567, 5.524, 0.0], [0.0, 0.0, 46.989]], "sites_fractional": [["Ga", 0.0038, 0.5012, 0.5983], ["Ga", 0.1699, 0.8335, 0.5973], ["Ga", 0.9977, 0.9962, 0.5964], ["Ga", 0.1626, 0.3257, 0.5963], ["Ga", 0.336, 0.6613, 0.6007], ["Ga", 0.3309, 0.1634, 0.5963], ["Ga", 0.505, 0.4978, 0.5996], ["Ga", 0.6542, 0.822, 0.5949], ["Ga", 0.4967, 0.0019, 0.5986], ["Ga", 0.6667, 0.3332, 0.5947], ["Ga", 0.836, 0.6655, 0.5944], ["Ga", 0.831, 0.1635, 0.5956], ["N", 0.1698, 0.6644, 0.5843], ["N", 0.3351, 0.0, 0.5826], ["N", 0.1622, 0.1615, 0.5824], ["N", 0.3349, 0.4939, 0.5857], ["N", 0.4921, 0.8346, 0.5834], ["N", 0.5004, 0.3331, 0.5828], ["N", 0.6674, 0.6611, 0.5826], ["N", 0.8261, 0.9928, 0.5837], ["N", 0.6665, 0.165, 0.5837], ["N", 0.8376, 0.4989, 0.5832], ["N", 0.0016, 0.8336, 0.5832], ["N", 0.9975, 0.3319, 0.5835], ["Ga", 0.1677, 0.6666, 0.5428], ["Ga", 0.3341, 0.0001, 0.5419], ["Ga", 0.1665, 0.1661, 0.5415], ["Ga", 0.3343, 0.4999, 0.543], ["Ga", 0.4972, 0.8337, 0.5421], ["Ga", 0.4995, 0.3338, 0.5419], ["Ga", 0.6661, 0.6649, 0.5414], ["Ga", 0.8324, 0.9988, 0.5418], ["Ga", 0.6658, 0.1655, 0.5418], ["Ga", 0.8348, 0.4998, 0.5417], ["Ga", 0.0013, 0.8341, 0.5417], ["Ga", 0.9999, 0.334, 0.5419], ["N", 0.0, 0.5, 0.5282], ["N", 0.1667, 0.8333, 0.5282], ["N", 0.0, 0.0, 0.5282], ["N", 0.1667, 0.3333, 0.5282], ["N", 0.3333, 0.6667, 0.5282], ["N", 0.3333, 0.1667, 0.5282], ["N", 0.5, 0.5, 0.5282], ["N", 0.6667, 0.8333, 0.5282], ["N", 0.5, 0.0, 0.5282], ["N", 0.6667, 0.3333, 0.5282], ["N", 0.8333, 0.6667, 0.5282], ["N", 0.8333, 0.1667, 0.5282], ["Ga", 0.0, 0.5, 0.4866], ["Ga", 0.1667, 0.8333, 0.4866], ["Ga", 0.0, 0.0, 0.4866], ["Ga", 0.1667, 0.3333, 0.4866], ["Ga", 0.3333, 0.6667, 0.4866], ["Ga", 0.3333, 0.1667, 0.4866], ["Ga", 0.5, 0.5, 0.4866], ["Ga", 0.6667, 0.8333, 0.4866], ["Ga", 0.5, 0.0, 0.4866], ["Ga", 0.6667, 0.3333, 0.4866], ["Ga", 0.8333, 0.6667, 0.4866], ["Ga", 0.8333, 0.1667, 0.4866], ["N", 0.1667, 0.6667, 0.4729], ["N", 0.3333, 1.0, 0.4729], ["N", 0.1667, 0.1667, 0.4729], ["N", 0.3333, 0.5, 0.4729], ["N", 0.5, 0.8333, 0.4729], ["N", 0.5, 0.3333, 0.4729], ["N", 0.6667, 0.6667, 0.4729], ["N", 0.8333, 1.0, 0.4729], ["N", 0.6667, 0.1667, 0.4729], ["N", 0.8333, 0.5, 0.4729], ["N", 0.0, 0.8333, 0.4729], ["N", 1.0, 0.3333, 0.4729], ["Ga", 0.1667, 0.6667, 0.4313], ["Ga", 0.3333, 1.0, 0.4313], ["Ga", 0.1667, 0.1667, 0.4313], ["Ga", 0.3333, 0.5, 0.4313], ["Ga", 0.5, 0.8333, 0.4313], ["Ga", 0.5, 0.3333, 0.4313], ["Ga", 0.6667, 0.6667, 0.4313], ["Ga", 0.8333, 1.0, 0.4313], ["Ga", 0.6667, 0.1667, 0.4313], ["Ga", 0.8333, 0.5, 0.4313], ["Ga", 0.0, 0.8333, 0.4313], ["Ga", 1.0, 0.3333, 0.4313], ["N", 0.0, 0.5, 0.4177], ["N", 0.1667, 0.8333, 0.4177], ["N", 0.0, 0.0, 0.4177], ["N", 0.1667, 0.3333, 0.4177], ["N", 0.3333, 0.6667, 0.4177], ["N", 0.3333, 0.1667, 0.4177], ["N", 0.5, 0.5, 0.4177], ["N", 0.6667, 0.8333, 0.4177], ["N", 0.5, 0.0, 0.4177], ["N", 0.6667, 0.3333, 0.4177], ["N", 0.8333, 0.6667, 0.4177], ["N", 0.8333, 0.1667, 0.4177], ["Ga", 0.0, 0.5, 0.376], ["Ga", 0.1667, 0.8333, 0.376], ["Ga", 0.0, 0.0, 0.376], ["Ga", 0.1667, 0.3333, 0.376], ["Ga", 0.3333, 0.6667, 0.376], ["Ga", 0.3333, 0.1667, 0.376], ["Ga", 0.5, 0.5, 0.376], ["Ga", 0.6667, 0.8333, 0.376], ["Ga", 0.5, 0.0, 0.376], ["Ga", 0.6667, 0.3333, 0.376], ["Ga", 0.8333, 0.6667, 0.376], ["Ga", 0.8333, 0.1667, 0.376], ["N", 0.1667, 0.6667, 0.3624], ["N", 0.3333, 1.0, 0.3624], ["N", 0.1667, 0.1667, 0.3624], ["N", 0.3333, 0.5, 0.3624], ["N", 0.5, 0.8333, 0.3624], ["N", 0.5, 0.3333, 0.3624], ["N", 0.6667, 0.6667, 0.3624], ["N", 0.8333, 1.0, 0.3624], ["N", 0.6667, 0.1667, 0.3624], ["N", 0.8333, 0.5, 0.3624], ["N", 0.0, 0.8333, 0.3624], ["N", 1.0, 0.3333, 0.3624], ["H", 0.3333, 1.0, 0.3407], ["H", 0.1667, 0.1667, 0.3407], ["H", 0.3333, 0.5, 0.3407], ["H", 0.5, 0.8333, 0.3407], ["H", 0.6667, 0.6667, 0.3407], ["H", 0.6667, 0.1667, 0.3407], ["H", 0.8333, 0.5, 0.3407], ["H", 0.0, 0.8333, 0.3407], ["H", 1.0, 0.3333, 0.3407], ["Ga", 0.0072, 0.5093, 0.9978], ["Ga", 0.1676, 0.8364, 0.0027], ["Ga", 0.0042, 0.0006, 0.9992], ["Ga", 0.1699, 0.3419, 0.9987], ["Ga", 0.3318, 0.6701, 0.9989], ["Ga", 0.3336, 0.169, 0.0015], ["Ga", 0.4991, 0.5015, 0.0028], ["Ga", 0.6661, 0.8293, 0.9998], ["Ga", 0.5016, 0.0034, 0.001], ["Ga", 0.6658, 0.3328, 0.0021], ["Ga", 0.8294, 0.6665, 0.9995], ["Ga", 0.8369, 0.1666, 0.9986], ["N", 0.1683, 0.6696, 0.015], ["N", 0.3346, 0.004, 0.0147], ["N", 0.1683, 0.1717, 0.0128], ["N", 0.3352, 0.5074, 0.0141], ["N", 0.5016, 0.836, 0.0124], ["N", 0.4983, 0.3336, 0.0149], ["N", 0.6676, 0.6671, 0.0156], ["N", 0.835, 0.997, 0.0127], ["N", 0.6709, 0.1676, 0.014], ["N", 0.8355, 0.5016, 0.0119], ["N", 0.9975, 0.8321, 0.0134], ["N", 0.0009, 0.3391, 0.0123], ["Ga", 0.1668, 0.6661, 0.0556], ["Ga", 0.3338, 0.0007, 0.0559], ["Ga", 0.1667, 0.1678, 0.0549], ["Ga", 0.3331, 0.5013, 0.0552], ["Ga", 0.5, 0.833, 0.0547], ["Ga", 0.4995, 0.3333, 0.056], ["Ga", 0.6673, 0.6672, 0.056], ["Ga", 0.8334, 0.9994, 0.0545], ["Ga", 0.6679, 0.1665, 0.0553], ["Ga", 0.8348, 0.501, 0.0545], ["Ga", 0.9988, 0.8331, 0.0551], ["Ga", 0.0, 0.3346, 0.0542], ["N", 0.0, 0.5, 0.0689], ["N", 0.1667, 0.8333, 0.0689], ["N", 0.0, 0.0, 0.0689], ["N", 0.1667, 0.3333, 0.0689], ["N", 0.3333, 0.6667, 0.0689], ["N", 0.3333, 0.1667, 0.0689], ["N", 0.5, 0.5, 0.0689], ["N", 0.6667, 0.8333, 0.0689], ["N", 0.5, 0.0, 0.0689], ["N", 0.6667, 0.3333, 0.0689], ["N", 0.8333, 0.6667, 0.0689], ["N", 0.8333, 0.1667, 0.0689], ["Ga", 0.0, 0.5, 0.1105], ["Ga", 0.1667, 0.8333, 0.1105], ["Ga", 0.0, 0.0, 0.1105], ["Ga", 0.1667, 0.3333, 0.1105], ["Ga", 0.3333, 0.6667, 0.1105], ["Ga", 0.3333, 0.1667, 0.1105], ["Ga", 0.5, 0.5, 0.1105], ["Ga", 0.6667, 0.8333, 0.1105], ["Ga", 0.5, 0.0, 0.1105], ["Ga", 0.6667, 0.3333, 0.1105], ["Ga", 0.8333, 0.6667, 0.1105], ["Ga", 0.8333, 0.1667, 0.1105], ["N", 0.1667, 0.6667, 0.1242], ["N", 0.3333, 1.0, 0.1242], ["N", 0.1667, 0.1667, 0.1242], ["N", 0.3333, 0.5, 0.1242], ["N", 0.5, 0.8333, 0.1242], ["N", 0.5, 0.3333, 0.1242], ["N", 0.6667, 0.6667, 0.1242], ["N", 0.8333, 1.0, 0.1242], ["N", 0.6667, 0.1667, 0.1242], ["N", 0.8333, 0.5, 0.1242], ["N", 0.0, 0.8333, 0.1242], ["N", 1.0, 0.3333, 0.1242], ["Ga", 0.1667, 0.6667, 0.1658], ["Ga", 0.3333, 1.0, 0.1658], ["Ga", 0.1667, 0.1667, 0.1658], ["Ga", 0.3333, 0.5, 0.1658], ["Ga", 0.5, 0.8333, 0.1658], ["Ga", 0.5, 0.3333, 0.1658], ["Ga", 0.6667, 0.6667, 0.1658], ["Ga", 0.8333, 1.0, 0.1658], ["Ga", 0.6667, 0.1667, 0.1658], ["Ga", 0.8333, 0.5, 0.1658], ["Ga", 0.0, 0.8333, 0.1658], ["Ga", 1.0, 0.3333, 0.1658], ["N", 0.0, 0.5, 0.1794], ["N", 0.1667, 0.8333, 0.1794], ["N", 0.0, 0.0, 0.1794], ["N", 0.1667, 0.3333, 0.1794], ["N", 0.3333, 0.6667, 0.1794], ["N", 0.3333, 0.1667, 0.1794], ["N", 0.5, 0.5, 0.1794], ["N", 0.6667, 0.8333, 0.1794], ["N", 0.5, 0.0, 0.1794], ["N", 0.6667, 0.3333, 0.1794], ["N", 0.8333, 0.6667, 0.1794], ["N", 0.8333, 0.1667, 0.1794], ["Ga", 0.0, 0.5, 0.2211], ["Ga", 0.1667, 0.8333, 0.2211], ["Ga", 0.0, 0.0, 0.2211], ["Ga", 0.1667, 0.3333, 0.2211], ["Ga", 0.3333, 0.6667, 0.2211], ["Ga", 0.3333, 0.1667, 0.2211], ["Ga", 0.5, 0.5, 0.2211], ["Ga", 0.6667, 0.8333, 0.2211], ["Ga", 0.5, 0.0, 0.2211], ["Ga", 0.6667, 0.3333, 0.2211], ["Ga", 0.8333, 0.6667, 0.2211], ["Ga", 0.8333, 0.1667, 0.2211], ["N", 0.1667, 0.6667, 0.2347], ["N", 0.3333, 1.0, 0.2347], ["N", 0.1667, 0.1667, 0.2347], ["N", 0.3333, 0.5, 0.2347], ["N", 0.5, 0.8333, 0.2347], ["N", 0.5, 0.3333, 0.2347], ["N", 0.6667, 0.6667, 0.2347], ["N", 0.8333, 1.0, 0.2347], ["N", 0.6667, 0.1667, 0.2347], ["N", 0.8333, 0.5, 0.2347], ["N", 0.0, 0.8333, 0.2347], ["N", 1.0, 0.3333, 0.2347], ["H", 0.3333, 1.0, 0.2564], ["H", 0.1667, 0.1667, 0.2564], ["H", 0.3333, 0.5, 0.2564], ["H", 0.5, 0.8333, 0.2564], ["H", 0.6667, 0.6667, 0.2564], ["H", 0.6667, 0.1667, 0.2564], ["H", 0.8333, 0.5, 0.2564], ["H", 0.0, 0.8333, 0.2564], ["H", 1.0, 0.3333, 0.2564], ["O", 0.4094, 0.6412, 0.7444], ["O", 0.8211, 0.1439, 0.8456], ["Ga", 0.1964, 0.3704, 0.9255], ["P", 0.3661, 0.3484, 0.8769], ["O", 0.3064, 0.362, 0.7635], ["O", 0.677, 0.9126, 0.6758], ["Ga", 0.988, 0.3022, 0.7016], ["O", 0.1268, 0.4635, 0.9055], ["O", 0.1039, 0.0855, 0.7725], ["O", 0.5298, 0.4444, 0.8111], ["O", 0.0327, 0.012, 0.9601], ["O", 0.5427, 0.0481, 0.6965], ["Ga", 0.77, 0.878, 0.7059], ["P", 0.1723, 0.0343, 0.7951], ["O", 0.2359, 0.046, 0.8987], ["O", 0.4384, 0.8518, 0.779], ["O", 0.3505, 0.1591, 0.9587], ["O", 0.2314, 0.2574, 0.8616], ["P", 0.1435, 0.5481, 0.6575], ["O", 0.1698, 0.6419, 0.8035], ["P", 0.1795, 0.7144, 0.9499], ["P", 0.0062, 0.4985, 0.7507], ["O", 0.4946, 0.3197, 0.7501], ["O", 0.7318, 0.5612, 0.8576], ["P", 0.6443, 0.6423, 0.951], ["O", 0.7872, 0.6879, 0.7987], ["Ga", 0.3192, 0.6669, 0.7782], ["O", 0.1737, 0.6673, 0.6778], ["O", 0.4714, 0.2986, 0.872], ["O", 0.5215, 0.1831, 0.9195], ["P", 0.8264, 0.661, 0.6651], ["O", 0.4398, 0.6471, 0.6902], ["Ga", 0.2435, 0.8252, 0.8816], ["P", 0.7366, 0.7928, 0.8016], ["O", 0.1906, 0.7433, 0.9182], ["O", 0.6739, 0.3384, 0.6341], ["O", 0.7453, 0.7366, 0.6727], ["O", 0.6595, 0.326, 0.7996], ["O", 0.6863, 0.9932, 0.7313], ["Ga", 0.6394, 0.6208, 0.881], ["O", 0.8499, 0.9308, 0.8151], ["O", 0.9652, 0.0043, 0.6359], ["P", 0.096, 0.5216, 0.879], ["O", 0.9609, 0.4424, 0.7212], ["O", 0.9709, 0.5435, 0.8839], ["O", 0.5433, 0.7207, 0.6258], ["O", 0.6403, 0.7056, 0.7227], ["Ga", 0.6151, 0.9282, 0.7687], ["P", 0.4828, 0.6218, 0.7196], ["O", 0.6511, 0.194, 0.7416], ["O", 0.8406, 0.1495, 0.9608], ["O", 0.3279, 0.1739, 0.6337], ["O", 0.1752, 0.841, 0.9635], ["O", 0.2689, 0.5866, 0.6377], ["O", 0.7841, 0.6543, 0.9607], ["O", 0.1188, 0.4254, 0.6769], ["O", 0.3092, 0.709, 0.9609], ["O", 0.5143, 0.034, 0.6389], ["Ga", 0.9318, 0.6669, 0.864], ["O", 0.8226, 0.9272, 0.9175], ["O", 0.4373, 0.4588, 0.7172], ["O", 0.8323, 0.1394, 0.6377], ["O", 0.6222, 0.6189, 0.9192], ["P", 0.6627, 0.1096, 0.7173], ["O", 0.1257, 0.8821, 0.789], ["O", 0.5117, 0.2748, 0.6756], ["O", 0.8337, 0.1825, 0.8995], ["O", 0.3096, 0.5279, 0.806], ["P", 0.9757, 0.1395, 0.6472], ["P", 0.8465, 0.8783, 0.889], ["O", 0.1958, 0.8612, 0.6344], ["O", 0.9358, 0.9275, 0.72], ["O", 0.7877, 0.1964, 0.6964], ["Ga", 0.1808, 0.0822, 0.9334], ["O", 0.015, 0.6375, 0.7571], ["O", 0.0927, 0.1808, 0.9198], ["O", 0.6601, 0.2143, 0.8674], ["O", 0.5413, 0.4712, 0.6394], ["O", 0.2237, 0.6552, 0.8677], ["O", 0.0563, 0.4117, 0.8546], ["O", 0.8504, 0.6671, 0.6335], ["O", 0.6021, 0.7309, 0.8199], ["O", 0.7051, 0.8074, 0.8729], ["O", 0.4097, 0.9648, 0.871], ["O", 0.9573, 0.7204, 0.6824], ["O", 0.1507, 0.5045, 0.7572], ["Ga", 0.7359, 0.2502, 0.7768], ["O", 0.9584, 0.9995, 0.8715], ["Ga", 0.1339, 0.0281, 0.8643], ["P", 0.6007, 0.3884, 0.6548], ["O", 0.2005, 0.3952, 0.9624], ["Ga", 0.1463, 0.8157, 0.6711], ["Ga", 0.1284, 0.4723, 0.8198], ["O", 0.5187, 0.5119, 0.9641], ["Ga", 0.0405, 0.6968, 0.796], ["O", 0.7434, 0.0953, 0.7881], ["Ga", 0.7263, 0.5117, 0.8189], ["Ga", 0.4818, 0.2907, 0.7892], ["Ga", 0.3743, 0.0885, 0.6601], ["Ga", 0.4645, 0.1349, 0.8833], ["O", 0.3544, 0.3785, 0.9082], ["O", 0.0953, 0.2665, 0.6332], ["O", 0.7259, 0.5033, 0.6744], ["O", 0.013, 0.5056, 0.6383], ["P", 0.4998, 0.1691, 0.9508], ["O", 0.4921, 0.0364, 0.9623], ["O", 0.0311, 0.2291, 0.7345], ["O", 0.132, 0.0586, 0.8245], ["O", 0.1055, 0.8362, 0.8601], ["O", 0.6165, 0.3016, 0.9641], ["O", 0.6418, 0.7747, 0.9614], ["P", 0.3727, 0.3295, 0.7378], ["Ga", 0.5729, 0.7281, 0.6623], ["Ga", 0.9234, 0.0831, 0.939], ["O", 0.2593, 0.9798, 0.6876], ["O", 0.8846, 0.7623, 0.8934], ["Ga", 0.4611, 0.5508, 0.8244], ["O", 0.9214, 0.5876, 0.8243], ["O", 0.9816, 0.1458, 0.6794], ["Ga", 0.0781, 0.085, 0.7313], ["O", 0.045, 0.2841, 0.8027], ["O", 0.9126, 0.3932, 0.7738], ["O", 0.3335, 0.1171, 0.7925], ["O", 0.7038, 0.8273, 0.7721], ["O", 0.0458, 0.5784, 0.9595], ["Ga", 0.1243, 0.3215, 0.7668], ["P", 0.7732, 0.1812, 0.872], ["Ga", 0.8871, 0.1114, 0.8121], ["O", 0.4497, 0.5086, 0.8639], ["O", 0.2659, 0.203, 0.7212], ["Ga", 0.6563, 0.0589, 0.6625]]}, "definitions": "The barrier for holes is the channel's valence edge less the insulator's, and that for electrons is the insulator's conduction edge less the channel's. By our own rule, the glass's valence edge passes over one filled level for every 20 anions, which in oxides usually puts it 0.2 to 0.7 eV under the highest, and with nitrogen can put it further. Its conduction edge passes over up to as many empty levels that are spread over fewer than ten atoms.", "run_times": ["r²SCAN and HSE06 on the channel's crystal (4 atoms): 11 s on 16 vCPUs (Intel Xeon).", "melt, quench and vibrations of the glass with PET-MAD, 6 runs (116 atoms): 2,805 to 2,894 s each on 4 vCPUs (AMD EPYC).", "r²SCAN relaxation of the glass in the DFT code, 6 runs (116 atoms): 297 to 916 s each on 16 vCPUs (AMD EPYC, Intel Xeon).", "levels of the glass in the DFT code, once with HSE06 and twice with dielectric-dependent PBE0, 6 runs (116 atoms): 390 to 702 s each on 16 vCPUs (AMD EPYC, Intel Xeon).", "melt and quench of the insulator on the channel with PET-MAD, 10 runs (299 atoms): 744 to 16,511 s each on 16 vCPUs (AMD EPYC, Intel Xeon).", "r²SCAN relaxation of the stack in the DFT code, 10 runs (389 atoms): 490 to 1,019 s each on 16 vCPUs (AMD EPYC, Intel Xeon)."]}